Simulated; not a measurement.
{"formula": "C4H6CuN3", "space_group": "I-42d", "property": "refractive index and optical absorption", "method": {"name": "r²SCAN+rVV10 by independent particles, moved to HSE06's gap, without excitons, local fields, phonons or spin–orbit coupling", "program": "dft", "known_error": "In our tests on 54 crystals with direct gaps over 1.2 eV, it missed the refractive index measured below the gap by 3% on average, while Abbe numbers were about a quarter too high, and absorption near the edge was often only half the measured."}, "notes": ["The onsets share the error of HSE06's gap. In our tests on 80 compounds of Cu or Ag, HSE06 missed the measured gap by 0.35 eV on average, and was usually too narrow.", "Coordinates of k are in the reciprocal axes of the conventional cell.", "The remaining notes are on the crystal's structure and ground state.", "The gap in r²SCAN+rVV10 is typically 20 to 30% too narrow, by our tests."], "caution": "The crystal's structure or ground state is in some doubt; see the notes after the results.", "structure": {"cell": {"a": 13.656, "c": 5.236}, "sites": [["Cu", "8d", 0.178, 0.25, 0.125], ["C", "16e", 0.0032, 0.6396, 0.5004], ["C", "16e", 0.0353, 0.7033, 0.2876], ["N", "8d", 0.0258, 0.25, 0.125], ["N", "16e", 0.1288, 0.7201, 0.231], ["H", "16e", 0.0249, 0.0699, 0.8209], ["H", "16e", 0.0566, 0.1733, 0.6428], ["H", "16e", 0.0642, 0.6253, 0.629]], "relaxed_in": "r²SCAN+rVV10", "starting_structure": "a measured one from the Crystallography Open Database"}, "values": {"refractive_index_at_long_wavelengths": 1.82, "electronic_permittivity": 3.3, "refractive_index_at_589_nm": 1.86, "refractive_index_at_589_nm_by_polarisation": {"across c": 1.88, "along c": 1.82}, "birefringence_at_long_wavelengths": 0.053, "birefringence_at_589_nm": 0.066, "abbe_number": 23, "onset_of_direct_absorption_at_1_per_μm_eV": 3.9, "onset_above_band_gap_eV": 0.21, "onset_of_direct_absorption_at_10_per_μm_eV": 3.99, "direct_absorption_at_589_nm_per_μm": 0, "efficiency_of_an_ideal_solar_cell_0.5_μm_thick_by_direct_absorption_percent": 0.1}, "ground_state": {"method": "r²SCAN+rVV10", "program": "dft", "energy_above_hull_meV_per_atom": 149, "magnetic_order": "none"}, "notes_on_the_results": {"notes": ["Every transition is moved up by 1.32 eV, which makes the least direct gap 3.89 eV, as in HSE06. The band gap in HSE06 is 3.69 eV, and without phonons nothing is absorbed between the two.", "The transition across r²SCAN+rVV10's least direct gap, at a point near k = (1, 0, 0.29), is weak: its Kane energy 2|p|²/m is 0.03 eV, as a mean over polarisations (0.00 across c and 0.08 along c). That is summed over the 2 transitions within about 0.03 eV of the lowest. The first transition at that point whose mean Kane energy is 1 eV or more lies 1.37 eV higher.", "Up to 11 eV, the mean ε₂, smoothed, has peaks of 1.4 at 4.6 eV, 3.2 at 5.5 eV, 2.4 at 7.7 eV and 2.2 at 8.6 eV.", "The remaining notes are on the crystal's structure and ground state.", "Its volume ends 6% smaller than in the measured structure from which it began."]}, "run_times": {"this_property": ["HSE06 single point with band energies (56 atoms, 24 k-points, bands at 4 k-points): 1.9 min on 16 vCPUs (AMD EPYC).", "r²SCAN+rVV10 single point with independent-particle optics, 2 runs (56 atoms, 48 k-points): 39 s (1 k-point for the optics, 76 empty bands) and 6.2 min (126 empty bands) on 16 vCPUs (AMD EPYC).", "Together these used 2.3 vCPU-hours."]}}